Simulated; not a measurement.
{"formula": "SrAgAs", "space_group": "P2_1/m", "property": "electric field gradients and quadrupole couplings", "method": {"name": "r²SCAN", "program": "dft", "known_error": "These runs use's own PAW data, which differ from the ground state's."}, "notes": ["The gradients are for atoms at rest. Vzz is the tensor's principal value of largest size. A coupling is the size of eQVzz/h, for the isotope's tabulated quadrupole moment Q (Stone, IAEA, INDC(NDS)-0833, 2021). A site's number counts its element's sites in the structure's order."], "caution": "Some of these results are doubtful; see the notes after them.", "structure": {"cell": {"a": 7.509, "b": 4.486, "c": 12.744, "beta": 90.33}, "sites": [["Sr", "2e", 0.0198, 0.25, 0.1256], ["Sr", "2e", 0.1626, 0.25, 0.4209], ["Sr", "2e", 0.5204, 0.25, 0.2014], ["Ag", "2e", 0.1519, 0.25, 0.7059], ["Ag", "2e", 0.5052, 0.25, 0.5895], ["Ag", "2e", 0.6535, 0.25, 0.9567], ["As", "2e", 0.2671, 0.25, 0.9254], ["As", "2e", 0.7397, 0.25, 0.4091], ["As", "2e", 0.7693, 0.25, 0.7479]], "relaxed_in": "r²SCAN", "starting_structure": "a calculated one from the Alexandria database"}, "values": {"sites": {"Sr1": {"Vzz_1e21_V_per_m2": 3.32, "asymmetry": 0.25, "isotope": "87Sr", "quadrupole_coupling_size_MHz": 24.4, "highest_NQR_line_MHz": 4.05}, "Sr2": {"Vzz_1e21_V_per_m2": 3.15, "asymmetry": 0.19, "isotope": "87Sr", "quadrupole_coupling_size_MHz": 23.3, "highest_NQR_line_MHz": 3.86}, "Sr3": {"Vzz_1e21_V_per_m2": 1.69, "asymmetry": 0.83, "isotope": "87Sr", "quadrupole_coupling_size_MHz": 12.5, "highest_NQR_line_MHz": 1.96}, "Ag1": {"Vzz_1e21_V_per_m2": 2.45, "asymmetry": 0.63}, "Ag2": {"Vzz_1e21_V_per_m2": -2.19, "asymmetry": 0.61}, "Ag3": {"Vzz_1e21_V_per_m2": 3.15, "asymmetry": 0.31}, "As1": {"Vzz_1e21_V_per_m2": 11.1, "asymmetry": 0.77, "Vzz_axis": "at 55° to its shortest bond (to Ag)", "isotope": "75As", "quadrupole_coupling_size_MHz": 83.2, "highest_NQR_line_MHz": 45.5}, "As2": {"Vzz_1e21_V_per_m2": -14.4, "asymmetry": 0.19, "Vzz_axis": "towards a neighbouring Sr", "isotope": "75As", "quadrupole_coupling_size_MHz": 108, "highest_NQR_line_MHz": 54.5}, "As3": {"Vzz_1e21_V_per_m2": -15.2, "asymmetry": 0.16, "Vzz_axis": "along b", "isotope": "75As", "quadrupole_coupling_size_MHz": 114, "highest_NQR_line_MHz": 57.2}}}, "ground_state": {"method": "r²SCAN", "program": "dft", "energy_above_hull_meV_per_atom": 49, "magnetic_order": "none"}, "notes_on_the_results": {"notes": ["By Löwdin's projections in the DFT code, As1's p orbital along the axis of Vzz holds 1.30 electrons, and the two across it 1.40 each on average; As2's p orbital along the axis of Vzz holds 1.45 electrons, and the two across it 1.33 each on average; As3's p orbital along the axis of Vzz holds 1.44 electrons, and the two across it 1.31 each on average. These counts move charge from anions to cations, so they compare only between sites with like neighbours, and to about 0.03 electron. In our tests an imbalance of under 0.2 electron followed the gradient poorly.", "At Sr1, Sr2, Sr3, Ag1, Ag2 and Ag3, a coarser mesh of k-points may change the gradient by up to a quarter, or by 0.04 × 10²¹ V/m² where it is small.", "Where the asymmetry is near 1, Vzz's sign and axis say little.", "The remaining notes are on the crystal's structure and ground state.", "The crystal lies 49 meV per atom above another structure of this formula, a measured one (COD 7209311) in space group P6_3/mmc.", "The ground state's bands, in r²SCAN, touch or overlap only slightly, and that functional can close a real gap."]}, "run_times": {"this_property": ["r²SCAN single point with electric field gradients (18 atoms, 440 k-points): 90 s on 16 vCPUs (Intel Xeon).", "r²SCAN single point with electric field gradients on a coarser k-mesh as a check (18 atoms, 210 k-points): 2.6 min on 4 vCPUs (Intel Xeon).", "r²SCAN single point (18 atoms, 100 k-points): 40 s on 16 vCPUs (Intel Xeon).", "Together these used 45 vCPU-minutes."]}}